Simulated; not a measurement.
{"formula": "NdAlH6", "space_group": "R-3m", "property": "dielectric response", "method": {"name": "r²SCAN perturbation theory, at 0 K", "program": "our DFT code", "known_error": "In our tests against measurements, in r²SCAN, electronic permittivities of main-group and closed-shell compounds were typically 4% too high (65 crystals), but no tested crystal had 4f in the core without being an oxide."}, "notes": ["The indices and the reflectance, at normal incidence, hold well below the gap and above the vibrations, and the polarisability is by Clausius and Mossotti's relation. A single permittivity is a mean over directions, and the single index and the reflectance follow from the mean electronic permittivity. The principal indices are listed lowest first, and the birefringence is their spread.", "Tensors have x along a and y in the plane of a and b, and a Born tensor is that of the atom at its site's listed position, with a row for each direction of the field.", "The listed frequencies are harmonic, at Γ and transverse, with each degenerate set given once, and a negative one is imaginary. Stability away from Γ wasn't calculated.", "The remaining notes are on the crystal's structure and ground state.", "Nd is calculated as trivalent, with its 4f electrons held in the core, so their moment and levels are left out. Its PAW file is pslibrary's, regenerated with an added f projector that was set by agreement with VASP.", "The gap in r²SCAN is usually too narrow, but the 4f levels that are left out, above all Pr's and Tb's, can really lie inside a wide gap, and make the real one narrower still."], "caution": "Some of these results are doubtful; see the notes after them.", "values": {"static_permittivity": null, "electronic_permittivity": 5.96, "ionic_permittivity": null, "refractive_index": 2.44, "principal_refractive_indices": [2.435, 2.435, 2.453], "birefringence": 0.018, "reflectance_below_the_gap": 0.175, "electronic_polarisability_Å3_per_formula_unit": 11.0, "static_permittivity_tensor": null, "electronic_permittivity_tensor": [[5.93, 0, 0], [0, 5.93, 0], [0, 0, 6.02]], "born_charges_e": [{"site": "Nd", "mean": 4.21, "tensor": [[4.23, 0, 0], [0, 4.23, 0], [0, 0, 4.18]]}, {"site": "Al", "mean": 2.44, "tensor": [[2.23, 0, 0], [0, 2.23, 0], [0, 0, 2.87]]}, {"site": "H", "mean": -1.11, "tensor": [[-1.3, 0.39, 0.03], [0.39, -0.85, -0.02], [0.09, -0.05, -1.18]]}], "infrared_active_frequencies_cm-1": [179, 283, 670, 761, 885, 1419, 1544], "permittivity_that_each_adds": null, "other_optical_frequencies_cm-1": [-143, 796, 798, 1009, 1122, 1489, 1722], "highest_polar_longitudinal_frequency_cm-1": 1590}, "structure": {"cell": {"a": 6.426, "c": 6.185}, "sites": [["Nd", "3a", 0, 0, 0], ["Al", "3b", 0, 0, 0.5], ["H", "18h", 0.1192, 0.8808, 0.6762]], "relaxed_in": "r²SCAN", "starting_structure": "a calculated one from the Materials Project"}, "ground_state": {"method": "r²SCAN", "program": "our DFT code", "energy_above_hull_meV_per_atom": 0, "magnetic_order_without_4f_moments": "none"}, "notes_on_the_results": {"notes": ["The static permittivity is too unsure to count as a result. A vibration at Γ is imaginary, at 143i cm⁻¹, so in r²SCAN the crystal would distort, unless zero-point motion or heat holds it. The ions' response holds only at a minimum. Moving the atoms along the vibration at 143i cm⁻¹ would lower the space group to R-3. As calculated, the static permittivity would be 21.7 in the plane of a and b and 21.2 along c, with a mean of 21.5.", "The lowest optical vibration's kinetic energy is 100% H, and the highest one's 100% H.", "The structure's symmetry forbids piezoelectricity."]}, "run_times": {"this_property": ["Our DFT code, r²SCAN DFPT Γ-point phonons, permittivity and Born charges with their ground state (8 atoms, 128 k-points, 128-point k-mesh for the field's response in a reduced basis, 768-point k-mesh for the sum of the electric susceptibility): 56 s on 4 vCPUs (AMD EPYC)."]}}